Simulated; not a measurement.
{"step": "In• + NH₃ → In–NH₂ + H", "site": "a dangling bond on In, backed by two As and one O", "place": "0.7 Å into the InAs from interface 2, the lower cation-terminated (001) face of InAs under Al₂O₃", "stack": "Al₂O₃ on In-terminated InAs(001)", "series": ["a molecule that passivates one dangling bond and frees an H atom (at H112, a dangling bond on In, backed by two As and one O) in a stack of Al₂O₃ on In-terminated InAs(001), by the molecule", "the step X• + NH₃ → X–NH₂ + H (X is the site's own atom), at the dangling bonds in a stack of Al₂O₃ on In-terminated InAs(001)"], "model": "The clean cell has 256 atoms and is 12.2 × 12.2 Å in the plane. It repeats 16 Å of InAs and 13 Å of amorphous Al₂O₃, with no vacuum. The cell is a periodic stack of 16 Å of InAs(001), at its own r²SCAN lattice in the plane, and 13 Å of amorphous Al₂O₃, of about 3.2 g/cm³. The channel's two faces have 34 In–O and 2 In–H bonds. The film has just enough oxygen to close every shell. The learned potentials NEP89 and PET-MAD melted the film and cooled it over about 140 ps, with restraints that kept the faces' chosen bonds, the layers and a small dipole, and kept it from crystallising. It was chosen from several such quenches for a clean gap and a weak field in the channel, in r²SCAN. r²SCAN made and undid 24 defects in it, to let it settle, and relaxed its atoms and its period. A real interface has many local structures, and this is only one model.", "method": "Plane-wave PAW DFT in our DFT code, with waves that fade out about a cutoff of 510 eV and end at 561, the one k-point (¼, ¼, ¼) and 0.01 eV of Gaussian smearing. A model of springs sketched routes for this step, with its possible partners and the sides from which they meet. PET-MAD and another learned potential followed those, and proposed 3 routes. The meta-GGA r²SCAN took a single point at each one's top, and relaxed the ends of the lowest 2, with all atoms free in a fixed lattice. It ran a climbing-image nudged elastic band of five inner images on 1 of them. The values in the screened hybrid HSE06, the double range-separated hybrid HISS, the long-range corrected hybrid LC-ωPBE, r²SCAN+rVV10 and the GGA RPBE are single points on r²SCAN's structures. The periodic images of each stage's fitted dipole are removed by this study's own model of layered dielectrics. Every functional's start, top and end were solved with a search for lower electronic states. This is one step at one site of one model, and another mechanism can be lower. The energies have no vibrations, tunnelling or temperature.", "known_errors": "Against 10 measured activation energies of H₂'s reaction with dangling bonds and of the H's loss, with zero-point terms, HSE06 was 0.35 eV off on average (16% of their size). That missed our marks, but beat predicting no change between like cases. The others' mean misses were: HISS 0.36 eV (17%), r²SCAN 0.39 eV (18%). At the Si and Ge of a channel, its barriers counted from H₂ in the gas were on average 0.33 eV too low (21%), and its energies to free an H atom 0.48 eV too high (18%). Some of the measured barriers count from H₂ dissolved in the oxide, which could move that first error by 0.1 eV (6%) either way. Those are all in Si, SiGe, SiC or SiO₂, and no other material's, passivant's or step's energy was checked. In 162 cases drawn at random, a wider search from another seed found a top over 0.1 eV lower in r²SCAN for 11, by up to 1.05 eV (65% of its barrier). In 124 cases, VASP's r²SCAN barrier on the same structures differed by 0.01 eV on average (0.9%).", "notes": ["In r²SCAN the H that is given off ends bonded to As13, and not as a free atom.", "In r²SCAN the path passes a well of at least 0.25 eV, so it is more than one step, and only one of its tops was climbed.", "The hybrids' values are single points on r²SCAN's path.", "In HSE06, HISS, r²SCAN, r²SCAN+rVV10 and RPBE throughout the step a carrier stays in the stack's own bands, or on atoms further from the site, so the reacting atoms have another charge than the cell's, and the energies have no correction.", "In LC-ωPBE the start has spin or a change of bonds elsewhere in the stack. Its energy then depends on this thin cell, so no barrier or reaction energy uses it.", "In LC-ωPBE the top has spin or a change of bonds elsewhere in the stack. Its energy then depends on this thin cell, so no barrier or reaction energy uses it.", "In LC-ωPBE the end has spin or a change of bonds elsewhere in the stack. Its energy then depends on this thin cell, so no barrier or reaction energy uses it."], "conventions": "The reaction energy is the end's less the start's. Each is this route's own local minimum, with the reactants or the products side by side, and their lowest form can lie well under it. Atoms keep their numbers in the clean stack, but for added ones and the site's own H, which follow those, and z runs across the layers. Each near atom is given in one periodic image, so a bond may cross the cell's edge. An IAO charge is an atom's charge in our DFT code's intrinsic atomic orbitals.", "bonds_in_r²SCAN": {"broken": ["In5–As13", "Al142–O222", "Al160–O221", "O198–Al232", "N257–H260"], "formed": ["In5–O124", "As13–H260", "Al156–O198", "Al182–N257", "O186–Al255"]}, "barrier_eV": {"HSE06": 2.24, "HISS": 2.24, "r²SCAN": 2.17, "r²SCAN+rVV10": 2.17, "RPBE": 2.27}, "reverse_barrier_eV": {"HSE06": 1.0, "HISS": 0.98, "r²SCAN": 1.01, "r²SCAN+rVV10": 1.02, "RPBE": 0.96}, "reaction_energy_eV": {"HSE06": 1.25, "HISS": 1.26, "r²SCAN": 1.16, "r²SCAN+rVV10": 1.16, "RPBE": 1.31}, "agreement_of_the_functionals": {"spread_of_the_barrier": "0.10 eV, or 4% of HSE06's barrier", "all_give_the_reaction_energy_one_sign": true}, "paths": {"r²SCAN": {"distance_along_it_angstrom": [0.0, 1.61, 3.31, 4.59, 5.9, 7.77, 9.39], "uncorrected_energy_eV": [0.0, 0.74, 2.01, 1.76, 2.17, 1.47, 1.16], "lengths_angstrom": {"In5–As13": [2.61, 2.67, 2.61, 2.62, 2.62, 2.66, 3.51], "In5–O124": [3.12, 3.05, 2.94, 3.06, 2.96, 2.81, 2.35], "In8–N257": [2.14, 2.11, 2.03, 2.06, 1.97, 2.09, 2.13], "As13–H260": [3.09, 2.16, 1.5, 1.53, 1.51, 1.53, 1.51], "Al142–O222": [2.27, 2.28, 2.29, 2.46, 2.62, 2.66, 2.66], "Al156–O198": [2.77, 2.74, 2.74, 2.4, 2.04, 2.02, 2.01], "Al160–O221": [2.15, 2.22, 2.21, 2.21, 2.33, 2.47, 2.53], "Al182–N257": [3.09, 3.31, 3.39, 3.58, 3.03, 2.04, 2.01], "O186–Al255": [2.77, 2.79, 2.79, 2.78, 2.71, 2.41, 2.17], "O198–Al232": [2.05, 2.06, 2.06, 2.43, 2.83, 2.88, 2.9], "N257–H260": [1.01, 1.03, 2.16, 2.67, 2.55, 2.62, 3.36]}}}, "hydrogen's_vibrations_in_r²SCAN": {"moving_atoms_with_all_others_held": ["H260"], "harmonic_modes_per_cm": {"start": [944, 1136, 3439], "top": [413, 477, 2149], "end": [404, 563, 2223]}, "note": "The top's unstable mode needs atoms that are held here, so it isn't among these, and the top's zero-point term keeps a mode too many.", "zero_point_energy_to_add_eV": {"barrier": {"H": -0.154, "D": -0.109}, "reverse_barrier": {"H": -0.009, "D": -0.007}, "reaction_energy": {"H": -0.144, "D": -0.102}}}, "rates": {"about": "Estimates as (kT/h) exp(−barrier/kT), with any zero-point term above, and with no entropy or tunnelling. They are for atoms that already lie as at that end, so the supply of a reactant isn't in them. A barrier under 0.15 eV has none, nor has a path with no top between its ends, or an end that is held or that lies over a dip. The isotope ratio is from the harmonic partition functions of the modes above. An error of 0.1 eV is a factor of 18 at 125 °C, and of 6 at 400 °C.", "forward at 125 °C": {"log10_per_second": {"HSE06": -13.5, "HISS": -13.5, "r²SCAN": -12.6, "r²SCAN+rVV10": -12.6, "RPBE": -13.9}, "spread_in_decades": 1.3, "rate_over_that_with_D_for_every_moving_H": 2.9}, "forward at 400 °C": {"log10_per_second": {"HSE06": -2.5, "HISS": -2.5, "r²SCAN": -1.9, "r²SCAN+rVV10": -1.9, "RPBE": -2.7}, "spread_in_decades": 0.8, "rate_over_that_with_D_for_every_moving_H": 1.7}, "reverse at 125 °C": {"log10_per_second": {"HSE06": 0.4, "HISS": 0.6, "r²SCAN": 0.2, "r²SCAN+rVV10": 0.1, "RPBE": 0.9}, "spread_in_decades": 0.8, "rate_over_that_with_D_for_every_moving_H": 1.1}, "reverse at 400 °C": {"log10_per_second": {"HSE06": 5.7, "HISS": 5.9, "r²SCAN": 5.7, "r²SCAN+rVV10": 5.6, "RPBE": 6.0}, "spread_in_decades": 0.4, "rate_over_that_with_D_for_every_moving_H": 1.0}}, "electrons_in_HSE06": {"gap of InAs, eV": 0.25, "start": {"iao_charges": {"N257": -0.7, "H258": 0.31, "H259": 0.32, "H260": 0.3, "In8": 0.68}, "hirshfeld_spins": {"In1": 0.08, "In19": 0.06, "In2": 0.04, "As14": 0.04}}, "top": {"iao_charges": {"N257": -0.87, "H258": 0.29, "H259": 0.3, "H260": -0.04, "In8": 0.86}, "hirshfeld_spins": {"In1": 0.07, "In19": 0.05, "In2": 0.04, "As14": 0.03}}, "end": {"iao_charges": {"N257": -0.82, "H258": 0.3, "H259": 0.29, "H260": -0.01, "In8": 0.7}, "hirshfeld_spins": {"In1": 0.04, "In19": 0.04, "In2": 0.03, "As29": 0.03}}}, "ends_in_r²SCAN": {"start": [{"atom": "N257", "bonds_angstrom": {"H260": 1.012, "H258": 1.024, "H259": 1.027, "In8": 2.137}, "bond_angles_degrees": [103.6, 105.2, 106.6, 109.8, 112.7, 117.7]}, {"atom": "H258", "bonds_angstrom": {"N257": 1.024}}, {"atom": "H259", "bonds_angstrom": {"N257": 1.027}}, {"atom": "H260", "bonds_angstrom": {"N257": 1.012}}, {"atom": "In8", "bonds_angstrom": {"O103": 2.133, "N257": 2.137, "As16": 2.524, "As13": 2.599}, "bond_angles_degrees": [84.6, 88.5, 99.0, 124.6, 127.3, 128.9]}], "end": [{"atom": "N257", "bonds_angstrom": {"H258": 1.021, "H259": 1.023, "Al182": 2.009, "In8": 2.134}, "bond_angles_degrees": [95.0, 99.8, 103.2, 104.9, 109.2, 140.0]}, {"atom": "H258", "bonds_angstrom": {"N257": 1.021}}, {"atom": "H259", "bonds_angstrom": {"N257": 1.023}}, {"atom": "H260", "bonds_angstrom": {"As13": 1.505}}, {"atom": "In8", "bonds_angstrom": {"O103": 2.128, "N257": 2.134, "As16": 2.528, "As13": 2.615}, "bond_angles_degrees": [97.8, 99.3, 101.1, 111.1, 115.4, 132.2]}]}, "near_atoms_in_r²SCAN_angstrom": {"start": {"H260": [-0.41, -0.26, -2.7], "As13": [-0.84, -0.68, 0.33], "In8": [0.58, 1.18, -0.81], "N257": [0.56, 0.01, -2.6], "H259": [1.11, -0.86, -2.62], "In23": [-2.51, 0.85, 1.56], "In5": [-2.15, -2.15, -1.39], "H258": [0.75, 0.61, -3.41], "As16": [2.51, 2.38, 0.28], "O103": [-0.13, 2.75, -2.07], "O109": [-0.57, -2.99, -2.29], "O102": [-3.09, -0.7, -2.71], "O138": [1.99, -2.15, -3.27], "Al139": [0.58, -3.21, -3.52], "Al248": [0.95, 3.54, -3.28], "O202": [0.6, 1.98, -4.56], "O165": [-0.9, -0.42, -4.99], "Al183": [-2.49, -1.01, -4.34], "O242": [3.19, 0.65, -4.03], "Al182": [2.85, -1.05, -4.38], "O186": [-2.3, 1.83, -4.56], "Al122": [-0.84, 1.37, -5.37], "O124": [-2.5, -2.79, -4.42], "Al160": [2.31, 1.88, -5.09], "O219": [0.04, -3.04, -5.24], "O201": [2.54, 3.41, -4.16], "Al142": [0.16, -1.43, -6.04], "O218": [1.92, -0.91, -5.83], "Al255": [-4.78, 0.9, -5.37], "O221": [4.36, 2.46, -5.39], "O222": [-1.79, -2.17, -6.92], "O198": [0.3, -0.66, -7.62], "Al232": [2.25, -0.03, -7.54], "Al156": [-1.11, -2.87, -8.51]}, "top, those over 0.1 Å from the start": {"H260": [0.0, 0.0, 0.0], "As13": [-0.95, -1.02, 0.59], "In8": [1.04, 1.25, -1.4], "N257": [0.43, -0.27, -2.5], "H259": [0.52, -1.22, -2.19], "In5": [-2.08, -2.18, -1.47], "H258": [-0.01, -0.15, -3.39], "O103": [-0.07, 2.81, -2.19], "O109": [-0.5, -3.16, -2.22], "O138": [2.02, -2.27, -3.36], "Al248": [0.97, 3.58, -3.41], "Al182": [2.77, -0.98, -4.3], "O201": [2.55, 3.43, -4.27], "O218": [1.89, -0.78, -5.85], "O221": [4.5, 2.52, -5.4], "O222": [-2.09, -2.28, -6.89], "O198": [-0.06, -1.06, -7.66], "Al232": [2.59, -0.06, -7.52], "Al156": [-1.04, -2.67, -8.43]}, "end, those over 0.1 Å from the start": {"H260": [-1.44, -0.93, -0.91], "As13": [-0.58, -0.54, 0.27], "In8": [0.92, 1.03, -1.19], "N257": [1.19, -0.24, -2.89], "H259": [0.61, -1.03, -2.61], "In23": [-2.44, 0.85, 1.47], "In5": [-2.37, -2.66, -1.89], "H258": [0.6, 0.32, -3.51], "O103": [-0.1, 2.61, -2.18], "O109": [-0.42, -2.77, -2.26], "O138": [2.15, -2.56, -3.53], "Al139": [0.59, -3.32, -3.55], "Al248": [0.92, 3.47, -3.38], "O202": [0.49, 1.97, -4.66], "O242": [3.3, 0.8, -4.2], "Al182": [2.65, -0.89, -4.11], "O186": [-2.56, 1.71, -4.85], "Al122": [-0.94, 1.32, -5.43], "O124": [-2.58, -2.9, -4.22], "Al160": [2.21, 1.86, -5.16], "O219": [-0.06, -3.03, -5.2], "O201": [2.47, 3.42, -4.33], "Al142": [0.2, -1.42, -5.94], "O218": [1.86, -0.73, -5.78], "Al255": [-4.56, 0.99, -5.3], "O221": [4.59, 2.68, -5.41], "O222": [-2.12, -2.34, -6.84], "O198": [-0.1, -1.1, -7.61], "Al232": [2.59, -0.04, -7.46], "Al156": [-1.05, -2.7, -8.38]}}, "run_times": ["r²SCAN relaxation in our DFT code (256 atoms): 126 s on 16 vCPUs (AMD EPYC).", "r²SCAN single point with a search for lower states in our DFT code, 4 runs (256 to 259 atoms): 167 to 484 s each on 32 vCPUs (AMD EPYC, Intel Xeon).", "sketches of the reaction's routes from a model of springs: 3 s on 2 vCPUs (AMD EPYC).", "searches for saddles and their ends with a learned potential, and not DFT (259 atoms): 113 s on one shared H100.", "r²SCAN single point in our DFT code, 3 runs (259 atoms): 135 to 533 s each on 16 vCPUs (AMD EPYC, Intel Xeon).", "r²SCAN relaxation of a reaction's end in our DFT code, 4 runs (259 atoms): 538 to 941 s each on 16 vCPUs (AMD EPYC, AMD EPYC 9755, Intel Xeon).", "search of the reaction's routes with the learned potential PET-MAD (259 atoms): 935 s on 16 vCPUs (AMD EPYC).", "r²SCAN elastic band in our DFT code (259 atoms): 1,633 s on 32 vCPUs (AMD EPYC).", "r²SCAN relaxation of a reaction's end in our DFT code (255 atoms): 23 s on one H100.", "r²SCAN single point with a search for lower states in our DFT code (255 atoms): 17 s on one H100.", "HSE06 single point with a search for lower states in our DFT code (259 atoms): 1,642 s on 32 vCPUs (Intel Xeon).", "HSE06 single point with a search for lower states in our DFT code, 4 runs (255 to 259 atoms): 48 to 55 s each on one H100.", "HISS single point with a search for lower states in our DFT code, 5 runs (255 to 259 atoms): 63 to 70 s each on one H100.", "RPBE single point with a search for lower states in our DFT code, 3 runs (259 atoms): 143 to 202 s each on 32 vCPUs (AMD EPYC, Intel Xeon).", "RPBE single point with a search for lower states in our DFT code, 2 runs (255 to 256 atoms): 12 to 15 s each on one H100.", "r²SCAN+rVV10 single point with a search for lower states in our DFT code, 3 runs (259 atoms): 140 to 183 s each on 32 vCPUs (AMD EPYC).", "r²SCAN+rVV10 single point with a search for lower states in our DFT code, 2 runs (255 to 256 atoms): 14 to 17 s each on one H100.", "LC-ωPBE single point with a search for lower states in our DFT code, 5 runs (255 to 259 atoms): 100 to 335 s each on one H100.", "r²SCAN displacements of hydrogen in our DFT code, 3 runs (259 atoms): 476 to 1,578 s each on 16 vCPUs (AMD EPYC, Intel Xeon)."]}